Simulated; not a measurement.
{"formula": "CrVO4", "space_group": "Cmcm", "property": "electronic permittivity and Born charges", "method": {"name": "HSE06 perturbation theory, with the ions held, on the structure from r²SCAN+U (U = 1 eV on Cr and 1 eV on V), in its magnetic order", "program": "dft", "known_error": "In our tests of HSE06 on 15 magnetic insulators, beside four in which it gave no value or didn't finish, the electronic permittivity was typically 6% from the measured one, and no crystal's mean error was much over 10%, except in two compounds of Eu, whose values were 20 and 51% too high."}, "notes": ["The indices and the reflectance, at normal incidence, hold well below the gap and above the vibrations, and the polarisability is by Clausius and Mossotti's relation. A single permittivity is a mean over directions, and the single index and the reflectance follow from the mean electronic permittivity. The principal indices are listed lowest first, and the birefringence is their spread.", "Tensors have x along a and y in the plane of a and b, and a Born tensor is that of the atom at its site's listed position, with a row for each direction of the field. An element's sites are numbered in the structure's order.", "The structure's stability wasn't tested in HSE06.", "The remaining notes are on the crystal's structure and ground state.", "In our tests on oxides, the gap in r²SCAN with a U missed measured ones by 0.5 eV on average, and was about as often too wide as too narrow.", "r²SCAN+U can choose the wrong magnetic order, or give one to a crystal that really has none."], "structure": {"cell": {"a": 5.57, "b": 8.249, "c": 6.014}, "sites": [["Cr", "4a", 0, 0, 0], ["V", "4c", 0, 0.3561, 0.25], ["O", "8f", 0, 0.2362, 0.0297], ["O", "8g", 0.2349, 0.9787, 0.25]], "relaxed_in": "r²SCAN+U (U = 1 eV on Cr and 1 eV on V)", "starting_structure": "a measured one from the Crystallography Open Database"}, "values": {"electronic_permittivity": 4.61, "refractive_index": 2.15, "principal_refractive_indices": [2.102, 2.169, 2.173], "birefringence": 0.071, "reflectance_below_the_gap": 0.133, "electronic_polarisability_Å3_per_formula_unit": 9.01, "electronic_permittivity_tensor": [[4.7, 0, 0], [0, 4.72, 0], [0, 0, 4.42]], "born_charges_e": [{"site": "Cr", "mean": 3.65, "tensor": [[3.5, 0, 0], [0, 3.73, -1.33], [0, 0.93, 3.71]]}, {"site": "V", "mean": 4.37, "tensor": [[4.85, 0, 0], [0, 4.43, 0], [0, 0, 3.83]]}, {"site": "O1", "mean": -1.7, "tensor": [[-0.65, 0, 0], [0, -2.46, -1.17], [0, -1.59, -1.99]]}, {"site": "O2", "mean": -2.31, "tensor": [[-3.52, 1.38, 0], [1.65, -1.62, 0], [0, 0, -1.78]]}]}, "ground_state": {"method": "r²SCAN+U", "program": "dft", "energy_above_hull_meV_per_atom": 0, "magnetic_order": "antiferromagnetic"}, "run_times": {"this_property": ["HSE06 single point (12 atoms, 45 k-points, spin-polarised): 14 s on 16 vCPUs (AMD EPYC).", "HSE06 DFPT permittivity and Born charges with their ground state (12 atoms, 45 k-points, spin-polarised): 9.0 min on 16 vCPUs (AMD EPYC).", "Together these used 2.5 vCPU-hours."]}}